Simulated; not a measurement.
{"formula": "Na3TbEr2S6", "space_group": "C2/m", "property": "electric field gradients and quadrupole couplings", "method": {"name": "r²SCAN", "program": "our DFT code", "known_error": "In our tests on 74 crystals, 83 quadrupole couplings of various elements lay typically 10% from the measured ones, and within 25% four times in five, though small ones can be far off."}, "notes": ["The gradients are for atoms at rest. Vzz is the tensor's principal value of largest size. A coupling is the size of eQVzz/h, for the isotope's tabulated quadrupole moment Q (Stone, IAEA, INDC(NDS)-0833, 2021). A site's number counts its element's sites in the structure's order.", "Any hyperfine field from the 4f moments of Tb and Er is left out.", "The remaining notes are on the crystal's structure and ground state.", "Tb and Er are calculated as trivalent, with their 4f electrons held in the core, so those moments and levels are left out. Their PAW files are pslibrary's, regenerated with an added f projector that was set by agreement with VASP.", "The gap in r²SCAN is usually too narrow, but the 4f levels that are left out, above all Pr's and Tb's, can really lie inside a wide gap, and make the real one narrower still."], "values": {"sites": {"Na1": {"Vzz_1e21_V_per_m2": -0.192, "asymmetry": 0.14, "Vzz_axis": "along c", "isotope": "23Na", "quadrupole_coupling_size_MHz": 0.483, "highest_NQR_line_MHz": 0.242}, "Na2": {"Vzz_1e21_V_per_m2": -0.167, "asymmetry": 0.24, "Vzz_axis": "at 47° to its shortest bond (to S)", "isotope": "23Na", "quadrupole_coupling_size_MHz": 0.42, "highest_NQR_line_MHz": 0.212}, "Tb": {"Vzz_1e21_V_per_m2": null}, "Er": {"Vzz_1e21_V_per_m2": null}, "S1": {"Vzz_1e21_V_per_m2": -0.23, "asymmetry": 0.13, "isotope": "33S", "quadrupole_coupling_size_MHz": 0.394, "highest_NQR_line_MHz": 0.197}, "S2": {"Vzz_1e21_V_per_m2": -0.23, "asymmetry": 0.31, "isotope": "33S", "quadrupole_coupling_size_MHz": 0.383, "highest_NQR_line_MHz": 0.195}}}, "structure": {"cell": {"a": 6.843, "b": 11.853, "c": 6.996, "beta": 109.04}, "sites": [["Na", "2a", 0, 0, 0], ["Na", "4g", 0, 0.3335, 0], ["Tb", "2d", 0, 0.5, 0.5], ["Er", "4h", 0, 0.1667, 0.5], ["S", "4i", 0.2389, 0, 0.7274], ["S", "8j", 0.2442, 0.3316, 0.7272]], "relaxed_in": "r²SCAN", "starting_structure": "a calculated one from the Alexandria database"}, "ground_state": {"method": "r²SCAN", "program": "our DFT code", "energy_above_hull_meV_per_atom": 0, "magnetic_order_without_4f_moments": "none"}, "notes_on_the_results": {"notes": ["In 10²¹ V/m², Vzz comes out as +3.53 (asymmetry 0.04) at Tb and +2.64 (asymmetry 0.03) at Er. That isn't given as a value, since the 4f electrons are frozen as a round shell, which leaves out their own gradient."]}, "run_times": {"this_property": ["Our DFT code, r²SCAN single point with electric field gradients (12 atoms, 160 k-points): 28 s on 4 vCPUs (Intel Xeon)."]}}